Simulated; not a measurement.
{"formula": "KN3", "space_group": "I4/mcm", "property": "Seebeck coefficient against doping and temperature", "of": {"carriers": "holes"}, "method": {"name": "Boltzmann equation at a constant relaxation time, on r²SCAN's bands with spin–orbit coupling", "program": "The DFT code and BoltzTraP2 26.3.1", "known_error": "In our only tests with gaps over 1 eV in r²SCAN, on three oxides and TiCoSb, whose gaps reach 2.2 eV, it fell short of all 14 measured coefficients, typically by a third."}, "notes": ["BoltzTraP2 interpolated the bands from 79 k-points that symmetry leaves distinct, and misses further points near the edges by about 1 meV.", "Each mass is that of one parabolic band with as many holes and the same conductivity or Seebeck coefficient.", "While one sign of carrier conducts, the coefficient depends on how the relaxation time changes with energy, and not on its length. The second set of values has scattering in proportion to the density of states, which in doped crystals missed measurements by more, nearly always falling short, and sometimes had the wrong sign.", "Doping only moves the Fermi level in the static crystal's bands, which is crude at 10²¹ per cm³. Phonon drag and polarons are left out, and whether the crystal can be so doped or so heated isn't calculated.", "The remaining notes are on the crystal's structure and ground state.", "r²SCAN makes azides too stable beside N₂. So an azide can seem stable though the real one would release energy by giving off N₂.", "The gap in r²SCAN is typically 20 to 30% too narrow, by our tests."], "caution": "Some of these results are doubtful; see the notes after them.", "structure": {"cell": {"a": 6.101, "c": 7.018}, "sites": [["K", "4a", 0, 0, 0.25], ["N", "4d", 0, 0.5, 0], ["N", "8h", 0.1363, 0.6363, 0]], "relaxed_in": "r²SCAN", "starting_structure": "a measured one from the Crystallography Open Database"}, "values": {"net_doping_per_cm3": [1e+18, 1e+19, 1e+20, 1e+21], "seebeck_coefficient_microvolt_per_K": {"300 K": [616, 418, 229, 90], "600 K": [723, 525, 330, 154], "900 K": [781, 583, 386, 197]}, "seebeck_coefficient_with_scattering_by_density_of_states_microvolt_per_K": {"300 K": [546, 349, 163, 33], "600 K": [648, 450, 255, 91], "900 K": [712, 513, 317, 134]}, "seebeck_coefficient_by_axis_microvolt_per_K": {"a": {"300 K": [617, 420, 230, 92], "600 K": [725, 527, 332, 155], "900 K": [781, 582, 385, 196]}, "c": {"300 K": [585, 387, 194, 11], "600 K": [669, 471, 275, 113], "900 K": [796, 598, 404, 254]}}, "conductivity_over_relaxation_time_1e18_per_ohm_m_s": {"300 K": [0.015, 0.15, 1.4, 12], "600 K": [0.012, 0.12, 1.2, 10], "900 K": [0.0091, 0.091, 0.9, 8.0]}, "conductivity_over_relaxation_time_by_axis_1e18_per_ohm_m_s": {"a": {"300 K": [0.021, 0.21, 2.0, 17], "600 K": [0.017, 0.17, 1.7, 15], "900 K": [0.013, 0.13, 1.3, 12]}, "c": {"300 K": [0.0022, 0.022, 0.2, 0.95], "600 K": [0.0012, 0.012, 0.11, 0.69], "900 K": [0.00083, 0.0083, 0.081, 0.66]}}, "fermi_level_below_the_valence_band_top_eV": {"300 K": [-0.12, -0.06, 0.01, 0.12], "600 K": [-0.3, -0.19, -0.06, 0.09], "900 K": [-0.52, -0.34, -0.16, 0.03]}, "conductivity_mass_in_electron_masses": {"300 K": [1.9, 1.9, 2.0, 2.4], "600 K": [2.4, 2.4, 2.4, 2.8], "900 K": [3.1, 3.1, 3.1, 3.5]}, "seebeck_mass_in_electron_masses": {"300 K": [2.6, 2.6, 2.6, 3.2], "600 K": [3.0, 3.0, 3.0, 3.2], "900 K": [3.1, 3.1, 3.1, 3.1]}, "highest_power_factor_over_relaxation_time_1e10_W_per_m_K2_s": {"300 K": 9.5, "600 K": 24, "900 K": 31}, "doping_at_that_power_factor_per_cm3": {"300 K": 6e+20, "600 K": 1e+21, "900 K": 1e+21}, "seebeck_coefficient_at_that_power_factor_microvolt_per_K": {"300 K": 112, "600 K": 154, "900 K": 197}, "gap_of_these_bands_eV": 4.67}, "ground_state": {"method": "r²SCAN", "program": "dft", "energy_above_hull_meV_per_atom": 0, "magnetic_order": "none"}, "notes_on_the_results": {"notes": ["The bands have a gap of 4.67 eV, against a gap of 4.67 eV without spin–orbit coupling.", "Within 0.3 eV of their top, the valence bands have maxima at the zone-boundary point k = (0, 0, 1) (one valley). Here k is in the reciprocal axes of the conventional cell. Valleys with a barrier of under 15 meV between them count as one.", "The values without an axis are for grains of all orientations side by side. It can conduct under 5% as well along c as it does at best, so the coefficient there is of little use.", "The highest power factor is sought among the dopings of 10¹⁷ to 10²¹ per cm³ that give the coefficient the carriers' own sign, and leave the Fermi level within 0.5 eV of the gap. At 600 and 900 K it is still rising at one of those limits."]}, "run_times": {"this_property": ["r²SCAN+SOC single point with band energies, 2 runs (8 atoms, 4×4×4 k-mesh): 5 s (bands at 40 k-points) and 6 s (bands at 63 k-points) on 16 vCPUs (AMD EPYC).", "BoltzTraP2, band interpolation and Boltzmann transport (8 atoms, 8 bands, 79 irreducible k-points): 6 s on 4 vCPUs (Intel Xeon).", "BoltzTraP2, band interpolation and search for valleys (8 atoms, 8 bands, 79 irreducible k-points): 2 s on 4 vCPUs (Intel Xeon).", "Together these used 3.5 vCPU-minutes."]}}